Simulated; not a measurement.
{"formula": "KLiZn2Cl6", "space_group": "C2/c", "property": "effective masses", "method": {"name": "r²SCAN+rVV10 without spin–orbit coupling or phonons, as the bare bands' conductivity masses, averaged over each edge's carriers at 300 K", "program": "The DFT code and BoltzTraP2 26.3.1", "known_error": "We have no test on bands as narrow as its holes', whose masses depend strongly on the functional, and whose real carriers often hop as small polarons, while in our tests the electrons' masses of 12 semiconductors were 8% off HSE06's."}, "notes": ["A carrier's mass is the harmonic mean over directions.", "The distance to the next band is the least at one k-point, among the states within 0.1 eV of the edge.", "A density-of-states mass gives the effective density of states at 300 K, and can lie under the conductivity mass where a band isn't parabolic.", "Coordinates of k are in the reciprocal axes of the conventional cell.", "The remaining notes are on the crystal's structure and ground state.", "The gap of a halide in r²SCAN+rVV10 is typically 25 to 35% too narrow, by our tests."], "caution": "The crystal's structure or ground state is in some doubt; see the notes after the results.", "values": {"electron_mass_mₑ": 0.54, "electron_masses_by_direction_mₑ": {"at 11° from c": 0.48, "at 11° from the normal to the bc plane": 0.55, "along b": 0.61}, "electron_density_of_states_mass_mₑ": 0.53, "effective_density_of_conduction_states_at_300_K_per_cm3": 9.7e+18, "conduction_bottom_at": "Γ", "distance_to_the_next_conduction_band_eV": 0.7, "hole_mass_mₑ": 7.5, "hole_masses_by_direction_mₑ": {"at 18° from a": 4.7, "at 18° from the normal to the ab plane": 8.2, "along b": 16}, "hole_density_of_states_mass_mₑ": 6.7, "effective_density_of_valence_states_at_300_K_per_cm3": 4.3e+20, "valence_top_at": "zone-boundary point k = (1, 0, 0)", "distance_to_the_next_valence_band_eV": 0.0}, "structure": {"cell": {"a": 13.153, "b": 11.701, "c": 7.25, "beta": 112.19}, "sites": [["K", "4e", 0, 0.1555, 0.25], ["Li", "4e", 0, 0.8099, 0.25], ["Zn", "8f", 0.1947, 0.4311, 0.1926], ["Cl", "8f", 0.1287, 0.2659, 0.0386], ["Cl", "8f", 0.1209, 0.0611, 0.6697], ["Cl", "8f", 0.1341, 0.4262, 0.4582]], "relaxed_in": "r²SCAN+rVV10", "starting_structure": "a calculated one from the Alexandria database"}, "ground_state": {"method": "r²SCAN+rVV10", "program": "dft", "energy_above_hull_meV_per_atom": 45, "magnetic_order": "none"}, "notes_on_the_results": {"notes": ["The remaining notes are on the crystal's structure and ground state.", "The crystal's relaxation moved far from the starting structure."]}, "run_times": {"this_property": ["r²SCAN+rVV10 single point with band energies, 5 runs (20 atoms, 18 k-points): from 5 s (bands at 39 k-points) to 64 s (bands at 229 k-points) on 16 vCPUs, summing to 2.5 min.", "BoltzTraP2, band interpolation and Boltzmann transport (20 atoms, 8 bands, 388 irreducible k-points): 3 s on 4 vCPUs (AMD EPYC).", "Together these used 41 vCPU-minutes."]}}